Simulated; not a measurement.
{"formula": "CaAl2", "space_group": "Fd-3m", "property": "relaxed structure and formation energy", "method": {"name": "r²SCAN", "program": "dft", "known_error": "On alloys and other crystals with few anions or none in our tests, it missed measured formation enthalpies by 0.05 eV per atom and volumes by 1.5% on average."}, "notes": ["A learned potential took the relaxation's first steps, and DFT finished it. No distortion of lower symmetry was looked for, except any that an order of spins or orbitals brings, so the crystal may be unstable against one.", "The hull is built from a list of measured and predicted phases of these elements, in the same method. Most of those were relaxed by a learned potential and then loosely by DFT, which in a few left the potential's cell as it was.", "The states at the Fermi level are averaged over about 0.1 eV.", "The formation energy is relative to fcc Ca and fcc Al."], "values": {"formation_energy_eV_per_atom": -0.363, "energy_above_hull_meV_per_atom": 0, "cohesive_energy_eV_per_atom": 3.45, "band_gap_eV": 0.0, "states_at_fermi_level_per_eV_per_atom": 0.41, "unenhanced_sommerfeld_coefficient_mJ_per_K2_per_mol_of_atoms": 0.96, "density_g_per_cm3": 2.46, "volume_Å3_per_atom": 21.19, "magnetic_order": "none", "dimensions_of_bonding": 3, "is_polar": false, "nearest_neighbours_Å": {"Al–Al": 2.82, "Ca–Al": 3.31}, "neighbours": {"Ca": "12 Al at 3.31 Å and 4 Ca at 3.46 Å", "Al": "6 Al at 2.82 Å and 6 Ca at 3.31 Å [icosahedron]"}, "lowest_mixture_of_other_formulas": [{"formula": "Ca7Al13", "space_group": "P-3m1", "share_of_atoms": 0.889, "formation_energy_eV_per_atom": -0.346, "structure_is_by_analogy": true}, {"formula": "CaAl4", "space_group": "I4/mmm", "share_of_atoms": 0.111, "formation_energy_eV_per_atom": -0.217, "structure_is_from": "the Materials Project"}], "energy_above_that_mixture_meV_per_atom": -31}, "measured": ["Measured at an unlisted temperature: a = 8.020 Å (Zeitschrift für Kristallographie 100, 540, 1939; COD 1010450). Cells that old were often given in kX units, and so may be 0.2% too short. The relaxed volume is 1.4% smaller.", "The measured melting point is 1352 K (quoted by Kanjilal et al., 2024).", "Measured: density 2.405 g/cm³ (X-ray density).", "Measured: formation enthalpy -100 kJ/mol.", "Measured: volume 21.49 Å³/atom (diffraction)."], "structure": {"origin_choice": 2, "cell": {"a": 7.983}, "sites": [["Ca", "8a", 0.125, 0.125, 0.125], ["Al", "16d", 0.5, 0.5, 0.5]], "relaxed_in": "r²SCAN", "before_relaxation": {"source": "a measured one from the Crystallography Open Database", "space_group": "Fd-3m", "origin_choice": 2, "cell": {"a": 8.02}, "sites": [["Ca", "8a", 0.125, 0.125, 0.125], ["Al", "16d", 0.5, 0.5, 0.5]]}}, "notes_on_the_results": {"notes": ["Learned potentials relaxed some other structures of this formula and put them higher, and DFT didn't calculate them, so one may still be lower. The nearest are in space groups P6_3/mmc and Imma, and are estimated to lie about 15 and 30 meV per atom higher.", "The relaxed crystal is itself among the listed phases, one from the Materials Project, and the Materials Project or the COD lists a sample in its space group.", "No lower state came from starting with parallel or opposed spins."]}, "run_times": {"relaxation_and_ground_state": ["r²SCAN single point, 8 runs (6 atoms): from 1 s (7×7×7 k-mesh, light settings) to 14 s (7×7×7 k-mesh, spin-polarised, light settings) on 4 vCPUs, summing to 38 s.", "r²SCAN single point, 3 runs (12 atoms, spin-polarised, light settings): from 6 s (256 k-points) to 10 s (216 k-points) on 16 vCPUs, summing to 23 s.", "r²SCAN relaxation (6 atoms, 7×7×7 k-mesh, 4 steps): 7 s on 4 vCPUs (AMD EPYC).", "r²SCAN single point with band energies (6 atoms, 7×7×7 k-mesh, bands at 72 k-points): 3 s on 4 vCPUs (AMD EPYC).", "Together these used 9.3 vCPU-minutes."]}}